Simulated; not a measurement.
{"material": "amorphous SiO₂/largely crystalline HfO₂ with an oxide layer of 75% Be and 25% Ti", "family": "dipole layers between amorphous silica and largely crystalline hafnia", "design": {"dopant": "Ti", "codopant": "Be", "share": 75}, "added_cations_1e14_per_cm2": {"Be": 5.44, "Ti": 1.81}, "method": "Learned potentials made this structure. NEP89 quenched the two films, and PET-MAD relaxed them, and then, with every mass set to 25 u, melted the middle of the stack at 5000 K, held it at 3200 K for 4.5 ps, cooled it to 1400 K in 9 ps and then to 100 K, and relaxed it. r²SCAN at 500 eV (PAW, Γ point, dipole correction) then relaxed it for up to 12 steps, towards 0.12 eV/Å. Atoms tagged 0 stayed where the potentials put them, and those tagged 2 moved as one body. The undoped stacks' and crystalline oxides' values were calculated beforehand in the DFT code, with the same PAW files. A threshold shift is the vacuum step of a blank, which is the same stack with a layer of HfO₂, less this stack's.", "check_against_measurements": "This method missed its check: for six elements, differences between mean shifts were 0.32 V off, where 0.25 was allowed and predicting no change gives 0.44. That supports a large change's direction, and not its size. The other quantities are unchecked. No measured shift was compared for Be. Measured with Ti alone, in other stacks: about +0.25 V for 1 nm of its oxide (Maeng et al., Applied Physics Letters 96, 082905, 2010).", "limits": "There is no silicon channel, gate metal or fixed charge, and the layer was put at the interface by hand. The potentials have no explicit long-range electrostatics. PET-MAD's energies favour large dipoles more than r²SCAN's do, so it probably exaggerates differences between layers. The slab's free faces can set its gap. The melt's height is fixed by an assumed volume for each oxide, which the added thickness mostly repeats.", "note": "This is one small glass. Its step scatters from glass to glass by 0.6 to 1.2 V, depending on the layer, so only the mean of many is a prediction. A state's shares are as the DFT code divides it among the atoms, and another division would give other shares.", "zero_of_the_shifts": "The blank only adds HfO₂ to HfO₂, which should shift nothing, yet its vacuum step lies 0.26 ± 0.05 V from that of the stack with no layer, for an unknown cause. So the zero of these shifts is unsure by about that much, and those from the blank were mostly more negative than the measured ones.", "threshold_shift_of_all_cells_V": {"mean": 0.125, "standard_error": 0.074, "cells": 128, "mean_from_the_stack_with_no_layer": 0.389}, "r2SCAN": {"vacuum_step_hafnia_less_silica_eV": -2.32, "slab_gap_eV": 2.878, "highest_filled_state_shares": {"O": 0.94, "Si": 0.03, "Hf": 0.01, "Be": 0.03, "Ti": 0.0}, "lowest_empty_state_shares": {"O": 0.19, "Si": 0.0, "Hf": 0.04, "Be": 0.0, "Ti": 0.76}, "threshold_shift_V": 0.676, "largest_force_left_eV_per_angstrom": 0.088, "dopants": {"Be": {"effective_coordination_number": 3.03, "oxygen_bond_angstrom": 1.572, "share_of_its_oxygens_on_Si": 0.43, "share_of_its_oxygens_on_Hf": 0.71}, "Ti": {"effective_coordination_number": 5.43, "oxygen_bond_angstrom": 1.959, "share_of_its_oxygens_on_Si": 0.18, "share_of_its_oxygens_on_Hf": 0.91}}, "Si_O_Si_bridges": 42, "oxygens_on_one_Si": 12, "O_O_bonds": 0}, "structure_from_the_learned_potentials": {"cell_angstrom": [10.5, 10.5, 28.0], "elements": "O O O O O O Si Si Si O O O Si O Si Si Si Si O O O O O Si O O O Si O O Si O O O Si O O O Si O O Si O O O O O Si Si O Si O O O O O Si O O Si O Si O Si Si Si O O Si O O O O Hf Hf O Hf Hf O O Hf O O O Hf O O O O O O O Hf O Hf O O O O O Hf Hf O O O Hf Hf Hf O Hf O Hf O O O Hf O Hf O O O O O Hf O O O O O Hf O O Hf O Hf O O O Hf O O Hf Hf O Be Ti O Be Be O O Ti O O O Be O O O O Be Be", "tags": "110011000000110100011000011101011011011011000001000010111000010101010111122221121222212121222121212221222112111121121212212111122212111111112212111111111111111111", "positions_angstrom": [[1.519, 5.547, 12.612], [3.175, 5.234, 10.561], [2.245, 6.961, 6.005], [9.739, 0.756, 5.218], [0.092, 1.134, 10.852], [7.137, 10.051, 10.019], [4.377, 3.445, 6.786], [8.325, 4.834, 6.567], [2.793, 5.748, 6.933], [3.972, 4.904, 6.154], [1.731, 2.239, 8.856], [9.006, 8.667, 5.546], [5.329, 1.137, 12.066], [3.913, 9.277, 12.766], [6.05, 4.673, 8.794], [7.242, 9.588, 11.569], [5.438, 9.182, 6.623], [8.047, 7.608, 6.343], [8.058, 1.578, 6.989], [1.637, 3.215, 11.294], [3.976, 7.83, 10.502], [2.16, 9.079, 7.756], [0.265, 2.458, 6.795], [9.608, 6.411, 8.578], [4.755, 3.789, 8.347], [7.23, 4.021, 9.73], [4.341, 6.737, 12.791], [10.349, 10.075, 11.22], [3.973, 8.956, 5.947], [8.524, 3.777, 11.895], [6.451, 1.424, 6.867], [6.584, 0.203, 12.593], [3.556, 3.878, 12.908], [10.213, 9.863, 7.425], [8.722, 4.269, 10.352], [9.928, 3.344, 9.758], [1.187, 9.284, 5.348], [5.514, 5.98, 9.538], [2.451, 4.526, 11.838], [9.506, 5.06, 7.679], [9.227, 5.831, 10.066], [10.365, 7.118, 15.74], [5.422, 9.258, 8.266], [1.712, 4.614, 7.405], [3.032, 2.526, 6.673], [6.487, 8.022, 6.216], [5.645, 2.652, 6.155], [3.949, 6.4, 9.744], [9.346, 2.083, 6.129], [3.34, 6.514, 8.246], [2.411, 8.58, 6.22], [6.914, 4.845, 7.414], [7.585, 2.703, 14.193], [8.411, 7.38, 7.952], [0.408, 9.313, 9.916], [6.275, 8.306, 11.812], [0.732, 2.471, 10.182], [0.404, 7.352, 8.349], [8.251, 6.157, 5.63], [1.647, 2.975, 7.427], [6.047, 0.08, 6.063], [4.63, 8.088, 11.995], [5.942, 1.275, 8.4], [7.184, 3.487, 12.777], [10.173, 9.781, 5.804], [5.748, 10.48, 9.323], [8.738, 3.546, 5.645], [4.845, 0.515, 10.61], [0.667, 8.96, 8.369], [6.046, 2.586, 11.994], [0.679, 9.744, 12.558], [4.037, 1.251, 13.138], [5.403, 3.83, 15.502], [2.123, 4.427, 21.249], [9.12, 4.421, 21.255], [0.372, 0.286, 20.958], [0.377, 7.01, 22.351], [7.6, 8.205, 18.622], [5.67, 9.139, 19.049], [7.375, 5.536, 20.971], [9.328, 0.229, 17.068], [7.375, 0.287, 20.964], [5.626, 5.867, 22.782], [0.356, 3.007, 20.767], [3.873, 1.758, 22.35], [4.01, 6.481, 17.823], [2.122, 0.618, 22.768], [2.17, 10.366, 14.724], [5.62, 3.055, 22.735], [2.157, 9.429, 19.164], [2.132, 8.31, 22.714], [3.891, 8.26, 20.762], [0.368, 1.759, 22.35], [8.858, 9.563, 11.738], [3.882, 7.012, 22.35], [4.017, 9.499, 17.083], [9.127, 8.308, 22.728], [8.997, 1.66, 18.509], [2.128, 5.871, 22.774], [2.115, 3.057, 22.717], [5.627, 9.672, 21.246], [0.543, 8.316, 18.585], [9.123, 0.612, 22.775], [3.876, 0.287, 20.956], [5.632, 8.309, 22.725], [7.337, 2.822, 18.671], [5.624, 0.184, 17.359], [5.626, 4.422, 21.258], [9.341, 5.883, 15.872], [3.853, 2.797, 18.623], [2.164, 4.202, 19.196], [4.835, 5.342, 14.028], [5.618, 0.612, 22.773], [0.704, 9.915, 17.028], [6.517, 4.878, 13.138], [7.371, 1.758, 22.357], [7.441, 9.644, 17.22], [9.122, 9.672, 21.248], [5.572, 4.115, 19.004], [9.13, 5.865, 22.779], [3.881, 3.008, 20.769], [9.545, 8.512, 15.779], [3.879, 5.534, 20.966], [2.156, 1.015, 16.503], [7.05, 1.482, 16.229], [5.757, 1.514, 18.851], [1.99, 6.897, 19.124], [9.114, 3.056, 22.733], [7.369, 3.005, 20.772], [2.125, 9.676, 21.242], [9.283, 9.459, 19.0], [0.373, 5.533, 20.965], [3.766, 8.27, 18.641], [2.082, 1.768, 18.523], [0.348, 2.931, 18.537], [8.978, 4.175, 19.111], [0.395, 4.662, 17.523], [9.276, 0.439, 14.968], [0.34, 9.55, 14.451], [9.352, 6.96, 18.536], [0.371, 8.258, 20.765], [7.379, 7.012, 22.357], [5.503, 5.28, 17.017], [7.381, 8.257, 20.767], [1.738, 6.102, 13.981], [8.844, 5.426, 17.583], [4.097, 1.553, 16.979], [2.819, 3.983, 15.648], [8.006, 1.366, 14.876], [2.665, 5.385, 15.04], [1.01, 7.105, 16.928], [2.123, 5.608, 17.826], [2.548, 2.562, 15.069], [7.067, 6.429, 17.85], [0.286, 1.883, 16.764], [3.29, 10.36, 13.541], [7.451, 4.013, 16.99], [5.469, 6.463, 15.508], [3.408, 4.167, 17.13], [0.767, 7.381, 14.395], [3.33, 2.556, 13.715], [6.762, 3.058, 15.636]]}, "structure_after_r2SCAN": {"cell_angstrom": [10.5, 10.5, 28.0], "elements": "O O O O O O Si Si Si O O O Si O Si Si Si Si O O O O O Si O O O Si O O Si O O O Si O O O Si O O Si O O O O O Si Si O Si O O O O O Si O O Si O Si O Si Si Si O O Si O O O O Hf Hf O Hf Hf O O Hf O O O Hf O O O O O O O Hf O Hf O O O O O Hf Hf O O O Hf Hf Hf O Hf O Hf O O O Hf O Hf O O O O O Hf O O O O O Hf O O Hf O Hf O O O Hf O O Hf Hf O Be Ti O Be Be O O Ti O O O Be O O O O Be Be", "tags": "110011000000110100011000011101011011011011000001000010111000010101010111122221121222212121222121212221222112111121121212212111122212111111112212111111111111111111", "positions_angstrom": [[1.685, 5.467, 12.655], [3.2, 5.199, 10.514], [2.245, 6.961, 6.005], [9.739, 0.756, 5.218], [0.041, 1.169, 10.812], [7.236, 10.029, 9.952], [4.377, 3.445, 6.786], [8.325, 4.834, 6.567], [2.793, 5.748, 6.933], [3.972, 4.904, 6.154], [1.731, 2.239, 8.856], [9.006, 8.667, 5.546], [5.566, 1.093, 12.039], [4.106, 9.243, 12.737], [6.05, 4.673, 8.794], [7.374, 9.507, 11.483], [5.438, 9.182, 6.623], [8.047, 7.608, 6.343], [8.058, 1.578, 6.989], [1.677, 3.177, 11.301], [4.0, 7.818, 10.487], [2.16, 9.079, 7.756], [0.265, 2.458, 6.795], [9.608, 6.411, 8.578], [4.755, 3.789, 8.347], [7.264, 4.037, 9.727], [4.476, 6.695, 12.723], [10.429, 10.103, 11.189], [3.973, 8.956, 5.947], [8.747, 3.733, 11.81], [6.451, 1.424, 6.867], [6.763, 0.102, 12.55], [3.766, 3.834, 12.796], [10.213, 9.863, 7.425], [8.787, 4.271, 10.277], [10.001, 3.382, 9.652], [1.187, 9.284, 5.348], [5.53, 5.978, 9.543], [2.563, 4.457, 11.81], [9.506, 5.06, 7.679], [9.258, 5.846, 10.068], [10.846, 7.176, 15.645], [5.422, 9.258, 8.266], [1.712, 4.614, 7.405], [3.032, 2.526, 6.673], [6.487, 8.022, 6.216], [5.645, 2.652, 6.155], [3.962, 6.389, 9.727], [9.346, 2.083, 6.129], [3.34, 6.514, 8.246], [2.411, 8.58, 6.22], [6.914, 4.845, 7.414], [7.936, 2.728, 14.134], [8.411, 7.38, 7.952], [0.526, 9.339, 9.915], [6.393, 8.232, 11.692], [0.75, 2.486, 10.166], [0.404, 7.352, 8.349], [8.251, 6.157, 5.63], [1.647, 2.975, 7.427], [6.047, 0.08, 6.063], [4.754, 8.052, 11.924], [5.942, 1.275, 8.4], [7.444, 3.451, 12.716], [10.173, 9.781, 5.804], [5.82, 10.462, 9.301], [8.738, 3.546, 5.645], [4.98, 0.496, 10.624], [0.667, 8.96, 8.369], [6.323, 2.513, 11.976], [0.814, 9.855, 12.514], [4.32, 1.24, 13.134], [5.857, 3.907, 15.444], [2.647, 4.519, 21.127], [9.644, 4.513, 21.133], [0.895, 0.378, 20.836], [0.901, 7.103, 22.229], [8.102, 8.297, 18.503], [6.161, 9.232, 18.92], [7.898, 5.628, 20.849], [9.83, 0.334, 17.057], [7.898, 0.379, 20.842], [6.15, 5.959, 22.66], [0.88, 3.099, 20.645], [4.397, 1.85, 22.228], [4.519, 6.584, 17.707], [2.645, 0.71, 22.646], [2.523, 10.422, 14.669], [6.144, 3.147, 22.613], [2.652, 9.521, 19.05], [2.656, 8.403, 22.592], [4.414, 8.352, 20.64], [0.892, 1.851, 22.228], [8.983, 9.476, 11.668], [4.405, 7.105, 22.228], [4.442, 9.643, 16.991], [9.651, 8.4, 22.606], [9.514, 1.764, 18.482], [2.651, 5.963, 22.652], [2.639, 3.149, 22.595], [6.151, 9.764, 21.124], [1.039, 8.39, 18.473], [9.647, 0.705, 22.653], [4.4, 0.379, 20.834], [6.155, 8.401, 22.603], [7.834, 2.903, 18.526], [6.112, 0.275, 17.294], [6.15, 4.514, 21.136], [9.859, 5.916, 15.764], [4.374, 2.9, 18.513], [2.689, 4.298, 19.09], [5.114, 5.344, 13.933], [6.142, 0.704, 22.651], [1.172, 9.958, 16.957], [6.756, 4.851, 13.002], [7.894, 1.851, 22.235], [7.94, 9.757, 17.136], [9.646, 9.764, 21.126], [6.097, 4.213, 18.868], [9.654, 5.957, 22.657], [4.405, 3.1, 20.647], [9.989, 8.542, 15.742], [4.402, 5.627, 20.844], [2.682, 1.015, 16.478], [7.56, 1.653, 16.282], [6.264, 1.592, 18.791], [2.512, 6.995, 19.005], [9.638, 3.148, 22.611], [7.893, 3.098, 20.65], [2.649, 9.768, 21.12], [9.785, 9.547, 18.9], [0.897, 5.625, 20.843], [4.25, 8.362, 18.526], [2.609, 1.857, 18.445], [0.871, 3.017, 18.438], [9.484, 4.281, 18.982], [0.931, 4.726, 17.408], [9.692, 0.529, 14.967], [0.706, 9.627, 14.408], [9.838, 7.054, 18.43], [0.895, 8.35, 20.643], [7.903, 7.104, 22.235], [5.997, 5.407, 16.871], [7.904, 8.349, 20.645], [2.115, 6.134, 13.912], [9.324, 5.514, 17.472], [4.619, 1.653, 16.894], [3.2, 4.017, 15.609], [8.464, 1.478, 14.896], [3.047, 5.408, 14.975], [1.502, 7.174, 16.825], [2.625, 5.696, 17.704], [2.967, 2.594, 15.062], [7.571, 6.554, 17.674], [0.801, 1.918, 16.721], [3.593, 10.371, 13.507], [7.965, 4.14, 16.863], [5.833, 6.529, 15.327], [3.89, 4.262, 17.026], [1.232, 7.47, 14.307], [3.612, 2.553, 13.653], [7.218, 3.172, 15.57]]}, "run_times": ["melt and quench of 2 cells with the learned potential PET-MAD, 64 runs (162 atoms): 3,351 to 7,059 s each on 4 vCPUs (AMD EPYC).", "r²SCAN relaxation, 128 runs (162 atoms): 124 to 1,234 s each on 16 vCPUs (AMD EPYC, Intel Xeon).", "HSE06 single point, 4 runs (162 atoms): 381 to 1,154 s each on 16 vCPUs (AMD EPYC, Intel Xeon)."]}